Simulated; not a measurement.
{"formula": "TiP2O7", "space_group": "P2_1/c", "property": "Bader charges", "method": {"name": "r²SCAN, with Bader's analysis of the density", "program": "our DFT code", "known_error": "In our tests on over 100 crystals, our DFT code's and VASP's mean charges of an element differed by 0.01 e in the median, and by about 0.3 e at most, in perchlorates, where our DFT code's match a calculation with all the electrons."}, "notes": ["Sites are numbered by element in the order of the structure's list, and are given only where an element's atoms differ by 0.05 e or more.", "A Bader charge is not an oxidation state: in a salt it's usually smaller, and in an alloy it also counts how the atoms share the space.", "Our own script averages the atoms' charges, and gives any maximum of the density on a bond between two like atoms of a non-metal or metalloid to those atoms.", "The remaining notes are on the crystal's structure and ground state.", "In a wide-gap oxide of Ti, V, Nb, Ta, Mo or W, the gap in r²SCAN is typically 0 to 15% below the measured edge of absorption, by our tests."], "values": {"mean_charges_e": {"Ti": 2.5, "P": 3.91, "O": -1.47}, "charges_of_unlike_sites_e": {"O1": -1.45, "O2": -1.46, "O3": -1.47, "O4": -1.44, "O5": -1.45, "O6": -1.59, "O7": -1.47}, "mean_basin_volumes_Å3": {"Ti": 6.7, "P": 2.8, "O": 16.1}}, "structure": {"cell": {"a": 8.732, "b": 5.174, "c": 13.215, "beta": 116.49}, "sites": [["Ti", "4e", 0.2282, 0.248, 0.465], ["P", "4e", 0.1851, 0.7367, 0.6155], ["P", "4e", 0.3394, 0.7401, 0.8618], ["O", "4e", 0.017, 0.7337, 0.1223], ["O", "4e", 0.2054, 0.032, 0.0779], ["O", "4e", 0.2162, 0.5558, 0.0467], ["O", "4e", 0.2367, 0.5437, 0.3799], ["O", "4e", 0.261, 0.0232, 0.3589], ["O", "4e", 0.3337, 0.7206, 0.2406], ["O", "4e", 0.4739, 0.2431, 0.0556]], "relaxed_in": "r²SCAN", "starting_structure": "a calculated one from the Materials Project"}, "ground_state": {"method": "r²SCAN", "program": "our DFT code", "energy_above_hull_meV_per_atom": 0, "magnetic_order": "none"}, "notes_on_the_results": {"notes": ["The basins leave out 7% of the cell, where the density is under 0.001 electrons per bohr³."]}, "run_times": {"this_property": ["Our DFT code, r²SCAN single point with Bader charges (40 atoms, 72 k-points): 35 s on 16 vCPUs (AMD EPYC)."]}}